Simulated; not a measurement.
{"material": "amorphous Ge₂₃Si₁₁Se₄₀S₂₆", "family": "infrared chalcogenide glasses", "design": {"base": "Se", "second": "S", "second_percent": 26, "third": "Si", "third_percent": 11, "fourth": "Ge", "fourth_percent": 23}, "nominal_atomic_percent": {"Ge": 23.0, "S": 26.0, "Se": 40.0, "Si": 11.0}, "method": "A learned potential (a NEP) cooled 6 melts of about 100 atoms (starting temperature 1200 K) at 0.7 K/ps, under 0.3 GPa, and another, PET-MAD, annealed them. r²SCAN+rVV10 then relaxed each glass's atoms and volume at 0 K. The melts were cooled under a load, which was chosen to bring six trial glasses near their measured densities. So fast a quench leaves more disorder than a real glass has, and the composition may really crystallise or unmix. VASP then calculated the cells in r²SCAN+rVV10 at one k-point, without spin. A cell counts as relaxed if no force is over 0.15 eV/Å. A learned potential proposes how the ions follow a strain or a field, and directions in which it slides are pinned. That can leave one cell's modulus a fifth too high. The moduli are Voigt's averages, an upper bound. Neighbours are counted within 0.4 Å of the sum of their covalent radii but not across four-membered rings, and their means are over the atoms. The mean bond length averages each kind of bond's median. The formation energy is from the elements' crystals and molecules, whose runs had their own cutoff and k-meshes, with no correction. The electrons' responses are plain r²SCAN's. The spectrum is of independent electrons on a finer mesh, with the empty bands raised by HSE06's shift. Tauc's line is fitted where α is 100,000 to 400,000 per cm. The index is at 1550 nm, from that spectrum alone. The index leaves out the defects' absorption, below the Tauc gap or under 0.25 eV in r²SCAN. A nearly gapless cell's index can be a fifth from the others'.", "check_against_measurements": {"summary": "Against measurements on chalcogenide films and glasses, this method's mean error, and its root-mean-square error in a change, were: density 3% low and 4% (32 cases, and 1 with no value); Young's modulus 14% low and 20% (32 cases); index 7% high and 11% (18 cases); dielectric constant κ 4% high and 24% (8 cases, and 2 with no value); Tauc gap 22% low and 29% (27 cases). Over amorphous materials of all sorts, they were 1% high and 2% for 50 bond lengths, and 1% high and 13% for 53 coordination numbers. Between like materials the Tauc gap did no better than predicting no change. There were too few cases to judge dielectric constant κ. No formation energy or thermal conductivity was compared.", "properties": {"density": {"bar": "met", "least_change_taken_as_resolved": "10%"}, "Young's modulus": {"bar": "missed, with an error in a change of 20%, against a bar of 13% and 44% for predicting no change", "least_change_taken_as_resolved": "22%"}, "refractive index": {"bar": "missed, with an error in a change of 11%, against a bar of 3.5% and 22% for predicting no change", "least_change_taken_as_resolved": "13%"}, "mean bond length": {"bar": "missed, with an error in a change of 2.7% among films, against a bar of 2% and 22% for predicting no change", "least_change_taken_as_resolved": "4%"}, "mean coordination number": {"bar": "missed, with an error in a change of 13% (15% among films), against a bar of 10% and 69% for predicting no change", "least_change_taken_as_resolved": "17%"}}, "failed": {"Tauc gap, between like materials": "an error in a change of 29%, against a bar of 9% and 24% for predicting no change"}}, "remarks": ["Tauc's line is fitted to the cells' mean r²SCAN spectrum of independent electrons, raised by that much, where α is 100,000 to 400,000 cm⁻¹."], "density_g_per_cm3": {"mean": 3.364, "standard_error": 0.06, "cells": 6}, "youngs_modulus_gpa": {"mean": 14.113, "standard_error": 1.2, "cells": 6}, "refractive_index": {"mean": 2.248, "standard_error": 0.05, "cells": 4}, "static_dielectric_constant": {"mean": 7.094, "standard_error": 0.445, "cells": 4}, "tauc_gap_ev": {"mean": 1.742, "standard_error": 0.151, "cells": 4}, "mean_coordination": {"mean": 2.673, "standard_error": 0.007, "cells": 6}, "mean_bond_length_angstrom": {"mean": 2.293, "standard_error": 0.001, "cells": 6}, "formation_energy_ev_per_atom": {"mean": -0.32, "standard_error": 0.004, "cells": 6}, "reuss_lower_bound_on_youngs_modulus_gpa": 10.056, "neighbours": {"Ge": {"Ge": {"number": 0.029, "median_distance_angstrom": 2.547}, "S": {"number": 1.333, "median_distance_angstrom": 2.247}, "Se": {"number": 2.478, "median_distance_angstrom": 2.378}}, "S": {"Ge": {"number": 1.179, "median_distance_angstrom": 2.247}, "Si": {"number": 0.865, "median_distance_angstrom": 2.14}}, "Se": {"Ge": {"number": 1.425, "median_distance_angstrom": 2.378}, "Se": {"number": 0.067, "median_distance_angstrom": 2.341}, "Si": {"number": 0.538, "median_distance_angstrom": 2.287}}, "Si": {"S": {"number": 2.045, "median_distance_angstrom": 2.14}, "Se": {"number": 1.955, "median_distance_angstrom": 2.287}}}, "spectrum": {"note": "Near and below the gap it includes the defect states that so fast a quench leaves.", "photon_energy_ev": [0.7, 1.2, 1.7, 2.2, 2.7, 3.2, 3.7, 4.2, 4.7], "epsilon_2": [0.0, 0.002, 0.061, 0.459, 1.114, 2.264, 2.974, 3.652, 4.305]}, "notes_on_the_results": {"remarks": ["HSE06's highest filled and lowest empty levels at Γ, which may be a defect's, lie 1.26, 1.28, 2.36, 1.50 eV apart in the cells. It puts the six levels on each side of the gap 0.60 eV further apart, on average, than r²SCAN does.", "The cells' own indices are 2.355, 2.219, 2.120, 2.290, and those cells' mean density is 3.378 g/cm³."]}, "run_times": ["melt and quench on a learned NEP in LAMMPS, and an anneal on PET-MAD-S 1.6, 6 runs (100 atoms): 1,067 to 1,987 s each on 4 vCPUs (AMD EPYC).", "r²SCAN+rVV10 relaxation in VASP, 6 runs (100 atoms): 408 to 2,350 s each on 16 vCPUs (AMD EPYC).", "r²SCAN response to a field in VASP, 4 runs (100 atoms): 2,158 to 3,522 s each on 16 vCPUs (AMD EPYC).", "r²SCAN+rVV10 force constants in VASP, 4 runs (100 atoms): 558 to 2,065 s each on 16 vCPUs (AMD EPYC, Intel Xeon).", "r²SCAN+rVV10 elastic constants in VASP, 6 runs (100 atoms): 1,011 to 1,539 s each on 16 vCPUs (AMD EPYC, Intel Xeon).", "HSE06 levels in VASP, 4 runs (100 atoms): 236 to 1,313 s each on 16 vCPUs (AMD EPYC).", "r²SCAN optical spectrum in VASP, 4 runs (100 atoms): 458 to 934 s each on 16 vCPUs (AMD EPYC)."]}